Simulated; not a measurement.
{"formula": "LiLaTiO4", "space_group": "P4/nmm", "property": "elastic stiffness", "method": {"name": "r²SCAN, from the stresses under strains of about 1% with the atoms relaxed, at 0 K", "program": "dft", "known_error": "In our tests of r²SCAN on semiconductors and insulators without moments, the bulk modulus was typically 6% from the measured one (167 crystals), and the shear modulus 4%, mostly too high (57)."}, "notes": ["The constants are the independent ones, in Voigt's notation, with x along a and y in the plane of a and b.", "The first three moduli are a polycrystal's, as Hill's means of Reuss's and Voigt's bounds, and they give the sound speeds and the Debye temperature. The hydrostatic bulk modulus is a single crystal's, in the limit of zero pressure. The minimum conductivity is Cahill's estimate of what vibrations alone would carry in the same solid fully disordered, at high temperature, and isn't the crystal's.", "An elastically stable crystal can still have unstable vibrations.", "The remaining notes are on the crystal's structure and ground state.", "The gap in r²SCAN is typically 20 to 30% too narrow, by our tests."], "values": {"bulk_modulus_GPa": 129, "shear_modulus_GPa": 59.8, "young_modulus_GPa": 155, "poisson_ratio": 0.3, "elastically_stable": true, "elastic_constants_GPa": {"C11": 238, "C12": 90.5, "C13": 109, "C33": 125, "C44": 77.4, "C66": 89.1}, "density_g_per_cm3": 4.98, "hydrostatic_bulk_modulus_GPa": 122, "bulk_modulus_bounds_GPa": [122, 135], "shear_modulus_bounds_GPa": [51.3, 68.3], "universal_anisotropy_index": 1.8, "bulk_over_shear_modulus": 2.15, "young_moduli_along_x_y_z_GPa": [143, 143, 52.7], "linear_compressibilities_along_x_y_z_per_TPa": [0.93, 0.93, 6.36], "longitudinal_sound_speed_km_per_s": 6.46, "transverse_sound_speed_km_per_s": 3.46, "mean_sound_speed_km_per_s": 3.87, "debye_temperature_K": 499, "minimum_lattice_thermal_conductivity_W_per_m_K": 1.4}, "structure": {"origin_choice": 2, "cell": {"a": 3.746, "c": 12.233}, "sites": [["Li", "2a", 0.75, 0.25, 0], ["La", "2c", 0.25, 0.25, 0.3816], ["Ti", "2c", 0.25, 0.25, 0.7965], ["O", "2c", 0.25, 0.25, 0.5768], ["O", "2c", 0.25, 0.25, 0.9416], ["O", "4f", 0.75, 0.25, 0.2428]], "relaxed_in": "r²SCAN", "starting_structure": "a measured one from the Crystallography Open Database"}, "ground_state": {"method": "r²SCAN", "program": "dft", "energy_above_hull_meV_per_atom": 23, "magnetic_order": "none"}, "run_times": {"this_property": ["r²SCAN relaxation in a fixed cell for the elastic constants, 4 runs (14 atoms, 128 k-points): from 15 s (5 steps) to 19 s (6 steps) on 16 vCPUs (AMD EPYC), summing to 67 s.", "r²SCAN relaxation in a fixed cell for the elastic constants (14 atoms, 128 k-points, 2 steps): 22 s on 4 vCPUs (AMD EPYC).", "Together these used 19 vCPU-minutes."]}}